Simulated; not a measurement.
{"formula": "Tl2PtBr2Cl2", "space_group": "Pmm2", "property": "band gap under pressure", "method": {"name": "r²SCAN+rVV10, from cells of slightly less and more volume with the shape and atoms relaxed, at 0 K", "program": "dft", "known_error": "In our tests of r²SCAN on nine mostly stiff crystals without moments, the gap's dE/d ln V was on average 1.0 eV from the measured one and its dE/dP 7 meV per GPa, though a soft crystal's error per GPa can be many times that."}, "notes": ["The slopes leave out spin–orbit coupling, which can change them.", "The remaining notes are on the crystal's structure and ground state.", "In our tests on compounds of Rh, Ir, Pd, Pt or Au with oxygen or a halogen, the gap in r²SCAN+rVV10 was typically 30 to 50% narrower than HSE06's, which may itself be too wide."], "caution": "Some of these results are doubtful; see the notes after them.", "values": {"gap_slope_with_pressure_meV_per_GPa": -196, "gap_slope_with_log_volume_eV": 3.76, "least_direct_gap_slope_with_log_volume_eV": null, "hydrostatic_bulk_modulus_GPa": 19.1}, "structure": {"cell": {"a": 4.231, "b": 7.213, "c": 7.185}, "sites": [["Tl", "1a", 0, 0, 0], ["Tl", "1b", 0, 0.5, 0.4681], ["Pt", "1c", 0.5, 0, 0.4846], ["Br", "2h", 0.5, 0.2395, 0.7234], ["Cl", "2h", 0.5, 0.2274, 0.2558]], "relaxed_in": "r²SCAN+rVV10", "starting_structure": "a calculated one from the Open Quantum Materials Database"}, "ground_state": {"method": "r²SCAN+rVV10", "program": "dft", "energy_above_hull_meV_per_atom": 48, "band_gap_eV": 1.28, "band_gap_with_spin_orbit_eV": 1.22, "magnetic_order": "none"}, "notes_on_the_results": {"notes": ["With 2% less and more volume (steps of 0.02 in ln V), and the shape and atoms relaxed, the pressure changes by +0.41 and −0.36 GPa, which is a bulk modulus of 19.1 GPa. Each 1% of volume changes a by 0.33%, b by 0.33% and c by 0.34%.", "The r²SCAN+rVV10 gap changes by −77 meV when squeezed and by +73 meV when stretched, so dE/d ln V is 3.76 eV and dE/dP is −196.5 meV per GPa.", "The least direct gap changes by −28 meV when squeezed and by +20 meV when stretched. Those make no single slope. The squeezed side alone gives a dE/d ln V of 1.42 eV and the stretched side 1.01, and neither counts as a result."]}, "run_times": {"this_property": ["r²SCAN+rVV10 relaxation in a fixed cell, 8 runs (7 atoms, 168 k-points): from 4 s (1 step) to 25 s (5 steps) on 16 vCPUs, summing to 72 s.", "r²SCAN+rVV10 single point with band energies, 3 runs (7 atoms, 48 k-points, bands at 56 k-points): 8 to 13 s each on 4 vCPUs (AMD EPYC), summing to 29 s.", "Together these used 21 vCPU-minutes."]}}